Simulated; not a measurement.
{"formula": "NaCaAlF6", "space_group": "P321", "property": "surface energy and band edges", "of": {"face": "(1 0 -1 0)", "terminations": ["F, with F at 0.24 Å, F at 0.44 Å and Na at 0.72 Å beneath it as cut", "F, with F at 0.26 Å, F at 0.44 Å and NaCaAl at 1.10 Å beneath it as cut"]}, "method": {"name": "r²SCAN on a slab, with HSE06 for the band edges that are marked so", "program": "dft", "known_error": "In our tests on ten faces, ionisation energies were on average 0.4 eV off in HSE06 and 0.8 in r²SCAN, and up to 1.1 and 1.7 too low (MgO), and seven faces' affinities 0.3 and 0.4 eV off on average, and up to 0.9 and 1.2; the surface energy is untested."}, "notes": ["The band edges are the crystal's own, and leave out the face's states in the gap, which either side may hold.", "The slab's two sides differ, so its energy and stress are their means, and any pair of numbers is in the order of the terminations.", "The slab is bare and stoichiometric. A learned potential (PET-OMat) chose its cut and starting positions, from which r²SCAN relaxed it, with its middle held. A reconstruction may have been missed.", "The remaining notes are on the crystal's structure and ground state.", "The gap of a halide in r²SCAN is typically 25 to 35% too narrow, by our tests."], "caution": "Some of these results are doubtful; see the notes after them.", "structure": {"cell": {"a": 8.913, "c": 5.055}, "sites": [["Na", "3e", 0.2877, 0, 0], ["Ca", "3f", 0.6284, 0, 0.5], ["Al", "1b", 0, 0, 0.5], ["Al", "2d", "1/3", "2/3", -0.0004], ["F", "6g", 0.0852, 0.8913, 0.2992], ["F", "6g", 0.1428, 0.5542, 0.2076], ["F", "6g", 0.2248, 0.7492, 0.7919]], "relaxed_in": "r²SCAN", "starting_structure": "a measured one from the Crystallography Open Database", "slab": {"atoms": 81, "thickness_A": 23.2, "surface_cell": {"a": 5.05, "b": 8.91, "gamma": 90.0}}}, "values": {"mean_surface_energy_J_per_m2": 0.76, "ionisation_energy_eV": [9.95, 9.81], "electron_affinity_eV": [1.78, 1.63], "ionisation_energy_hse06_eV": [11.1, 10.95], "electron_affinity_hse06_eV": [1.52, 1.37], "filled_surface_states_above_valence_top_eV": 1.42, "mean_tensile_surface_stress_averaged_over_directions_N_per_m": 0.2, "outer_atoms_move_out_from_slab_middle_A": [{"F": -0.12}, {"F": -0.11}]}, "ground_state": {"method": "r²SCAN", "program": "dft", "energy_above_hull_meV_per_atom": 0, "magnetic_order": "none"}, "notes_on_the_results": {"notes": ["The gap is wider than any in our tests, so the band edges may be off by more than in those.", "The cut breaks 4.4 Al–F (1.81 Å), 4.4 Ca–F (2.28 to 2.31 Å) and 4.4 Na–F (2.18 to 2.27 Å) bonds per nm², for the two new faces together.", "Another cut of this face gives 0.8 J/m²."]}, "run_times": {"this_property": ["The learned potential PET-OMat, first guess at the structure, which DFT may not use (27 atoms): 7 s on 4 vCPUs (AMD EPYC).", "The learned potential PET-OMat, screening and relaxations of candidate slabs, 5 runs: from 2.5 min (at most 128 atoms, 1 face) to 8.6 min (at most 200 atoms, 5 faces) on 16 vCPUs (AMD EPYC), summing to 27 min.", "r²SCAN single point, 19 runs: from 11 s (54 atoms, 6 k-points, cell with vacuum) to 16 min (162 atoms, 36 k-points, cell with vacuum) on 16 vCPUs (AMD EPYC), summing to 60 min.", "r²SCAN single point, 5 runs: from 14 s (27 atoms, 32 k-points) to 74 s (81 atoms, 8 k-points, cell with vacuum) on 4 vCPUs, summing to 2.7 min.", "r²SCAN relaxation in a fixed cell, 5 runs (8 k-points, cell with vacuum): from 30 s (54 atoms, 5 steps) to 2.8 min (135 atoms, 11 steps) on 16 vCPUs (AMD EPYC), summing to 5.1 min.", "r²SCAN relaxation in a fixed cell (81 atoms, 8 k-points, cell with vacuum, 5 steps): 5 s on one H100 GPU.", "r²SCAN single point with band energies, 3 runs (cell with vacuum): from 65 s (81 atoms, 12 k-points, bands at 22 k-points) to 2.6 min (135 atoms, 8 k-points, bands at 22 k-points) on 16 vCPUs (AMD EPYC), summing to 5.8 min.", "r²SCAN single point with band energies, 2 runs (27 atoms, bands at 1 k-point): 12 s (18 k-points) and 16 s (36 k-points) on 4 vCPUs (AMD EPYC).", "HSE06 single point with band energies (27 atoms, 18 k-points, bands at 1 k-point): 24 s on 16 vCPUs (AMD EPYC).", "HSE06 single point, 2 runs (54 atoms, 6 k-points, cell with vacuum): 65 to 71 s each on 16 vCPUs (AMD EPYC).", "Together these used 27 vCPU-hours and 5 s of an H100.", "These runs were for 7 cuts of its faces together."]}}